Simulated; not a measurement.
{"formula": "Sr2YIrO6", "space_group": "Fm-3m", "property": "electric field gradients and quadrupole couplings", "method": {"name": "r²SCAN", "program": "dft", "known_error": "In our tests on 74 crystals, none a known magnet or with a U, 83 quadrupole couplings lay typically 10% from the measured ones, but small ones can be far off, and in four salts with nearly degenerate d orbitals Fe's Mössbauer splittings were mostly 1.6 to 3 times too large."}, "notes": ["The gradients are for atoms at rest. Vzz is the tensor's principal value of largest size. A coupling is the size of eQVzz/h, for the isotope's tabulated quadrupole moment Q (Stone, IAEA, INDC(NDS)-0833, 2021).", "Spin–orbit coupling is left out, which can move the gradients at and beside Ir. In our tests it moved some heavy elements' by next to nothing, and Bi's in Bi₂Se₃ by over half.", "The gradients are those of the magnetic state, whose order, uneven filling of the orbitals or slight distortion can give a site a gradient or an asymmetry that the structure's symmetry forbids. Where it makes a site's atoms differ, the largest is given. An NQR line leaves out the hyperfine field of that order, which would split it.", "The remaining notes are on the crystal's structure and ground state.", "Without a U, r²SCAN can turn an insulating oxide or halide with moments into a metal.", "The magnetic orders were compared without spin–orbit coupling, which is strong on Ir, and can change which is lowest.", "r²SCAN can give a metal moments that are too large, or that the real one lacks, and can choose the wrong order."], "caution": "The crystal's structure or ground state is in some doubt; see the notes after the results.", "values": {"sites": {"Sr": {"Vzz_1e21_V_per_m2": 0.0}, "Y": {"Vzz_1e21_V_per_m2": 0.0}, "Ir": {"Vzz_1e21_V_per_m2": 0.0}, "O": {"Vzz_1e21_V_per_m2": 5.66, "asymmetry": 0.0, "Vzz_axis": "along ⟨100⟩ (along its bonds to Ir and Y)", "isotope": "17O", "quadrupole_coupling_size_MHz": 3.51, "highest_NQR_line_MHz": 1.05}}}, "structure": {"cell": {"a": 8.234}, "sites": [["Sr", "8c", 0.25, 0.25, 0.25], ["Y", "4a", 0, 0, 0], ["Ir", "4b", 0.5, 0.5, 0.5], ["O", "24e", 0.2641, 0, 0]], "relaxed_in": "r²SCAN", "starting_structure": "a calculated one from the Open Quantum Materials Database"}, "ground_state": {"method": "r²SCAN", "program": "dft", "energy_above_hull_meV_per_atom": 33, "magnetic_order": "ferromagnetic"}, "notes_on_the_results": {"notes": ["Among the atoms of O, Vzz lies along 3 different directions.", "By Löwdin's projections, O's p orbital along the axis of Vzz holds 1.55 electrons, and the two across it 1.71 each on average. These counts move charge from anions to cations, so they compare only between sites with like neighbours, and to about 0.03 electron. In our tests an imbalance of under 0.2 electron followed the gradient poorly.", "The remaining notes are on the crystal's structure and ground state.", "The crystal lies 33 meV per atom above another structure of this formula, one from the Materials Project in space group P2_1/c.", "The Ir ions lie on a symmetry axis and, by a rough count from the net moment, may have their d level partly filled. Uniform strains that split it led to no clearly lower state, but no run started from a Jahn–Teller distortion that alternates from ion to ion. So r²SCAN could have missed a gap that needs such a distortion, or an order of the orbitals or charges.", "Spin–orbit coupling takes the ground state's density of states at the Fermi level from 0.28 to 0.22 per eV per atom.", "By the formula's charges, its Ir has four 5d electrons, and in an octahedron spin–orbit coupling usually leaves such an ion with no moment (J = 0). So the real crystal may well have no moments on Ir, and no order of them. In our tests K₂OsBr₆ and Ba₂YIrO₆ kept their moments even with the coupling, though both are really non-magnetic (Warzanowski et al., doi:10.1103/PhysRevB.108.125120, 2023; and Hammerath et al., arXiv:1707.06027, 2017)."]}, "run_times": {"this_property": ["r²SCAN single point with electric field gradients, 2 runs (10 atoms, spin-polarised): 14 s (11×11×11 k-mesh) and 17 s (14×14×14 k-mesh) on 16 vCPUs (AMD EPYC).", "r²SCAN single point (10 atoms, 1,024 k-points, spin-polarised): 28 s on 4 vCPUs (AMD EPYC).", "Together these used 10 vCPU-minutes."]}}